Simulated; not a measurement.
{"formula": "YAuS2", "space_group": "R-3m", "property": "point defect", "of": {"defect": "Mg on Y's site"}, "method": {"name": "HSE06 supercell at one k-point, with the atoms held where r²SCAN+rVV10 left them after a search in PBEsol, and corrected for its size", "program": "VASP 6.6.1, with our DFT code for the band gap and the permittivities, and pydefect 0.10.1 for the correction"}, "notes": ["Charges from +1 to −1 were calculated, in a supercell of 48 atoms whose images lie 11.2 Å apart. There, at one mean-value k-point, away from Γ, VASP relaxed eight defect structures with PBEsol, and then, with r²SCAN+rVV10, the best at each charge that the defect held. A relaxation stops, often at its first step in the second functional, once it is predicted to gain under 4 meV more in the first or 8 meV in the second, and that gain is counted. One that runs out of steps may have up to 50 meV left. The size correction (after Kumagai and Oba) uses a static permittivity of 9.0 to 10.0 by axis.", "Only the nearest neighbours are listed, so longer bonds may be left out.", "The remaining notes are on the crystal's structure and ground state.", "The gap in r²SCAN+rVV10 is typically 20 to 30% too narrow, by our tests.", "With spin–orbit coupling a gap in r²SCAN+rVV10 is usually too narrow, so it needn't be nearer the real one than the gap without."], "caution": "Some of these results are doubtful; see the notes after them.", "values": {"host_band_gap_eV": 2.76, "stable_charges": [0, -1], "transition_levels": [{"charges": "0/-1", "above_valence_band_eV": 0.08, "below_conduction_band_eV": 2.67, "kind": "shallow acceptor"}]}, "structure": {"cell": {"a": 4.06, "c": 22.081}, "sites": [["Y", "3a", 0, 0, 0], ["Au", "3b", 0, 0, 0.5], ["S", "6c", 0, 0, 0.3968]], "relaxed_in": "r²SCAN+rVV10", "starting_structure": "a calculated one from the Alexandria database"}, "ground_state": {"method": "r²SCAN+rVV10", "program": "our DFT code", "energy_above_hull_meV_per_atom": 78, "magnetic_order": "none"}, "notes_on_the_results": {"notes": ["VASP then ran HSE06 on two of the defect's structures and on the perfect cell, with the atoms held. Those are the states that were stable in r²SCAN or might become so, and the hybrid hasn't tested any other charge. The valence-band top is the perfect cell's highest level, moved by r²SCAN's step from its k-point to the true top, and the gap of 2.8 eV is HSE06's by our DFT code. These values leave out spin–orbit coupling, which narrows the ground state's gap by 0.18 eV.", "As the Fermi level rises through the gap, the defect's charge goes from 0 to −1. (0/−1) is shallow: no deeper state of its hole was found, and a hydrogen-like model with a calculated band mass of 0.58 free-electron masses binds it by roughly 0.084 eV. No positive state was found to be stable in the gap.", "Counting from the valence-band top, the study from r²SCAN+rVV10's energies, in the same gap, has (0/−1) shallow, about 0.084 eV from the valence-band top by a hydrogen-like model.", "At a charge of −1, it has 6 S at 2.63 to 2.67 Å, where Y had 6 S at 2.73 Å.", "In HSE06 some of the charge is in a band at a charge of 0, so that state is left out.", "These further numbers aren't settled. A state at a charge of 0 isn't counted, since some of the charge is in a band. If it is counted, then by HSE06's own states, at 0 and −1, (0/−1) lies 0.06 eV above the valence-band top. The energy of so spread a hole depends on the cell. At its one k-point, the perfect crystal's highest filled level lies 0.29 eV below the valence-band top, and the hole gains up to 0.10 eV by exchange with itself.", "A shallow level's depth isn't the hybrid's own, since the model takes its mass and permittivity from the study in r²SCAN. HSE06 often makes so wide a gap too narrow, by a few tenths of an eV or, in the widest, by over 2 eV, so levels may lie further from one edge or both than is given, and one just inside the true gap may be missed.", "The remaining notes are on the crystal's structure and ground state.", "Another structure of this formula, one built by analogy with a form of YCuS₂, in space group Pnma, lies 37 meV per atom below the crystal."], "on_the_method": {"known_error": "Only two deep acceptors' levels were checked, which were 0.06 and 0.13 eV deeper than measured."}}, "run_times": {"this_property": ["Our DFT code, r²SCAN single point, 2 runs (4 atoms): 4 s (100 k-points) and 7 s (400 k-points) on 4 vCPUs (AMD EPYC).", "Our DFT code, r²SCAN single point with band energies, 4 runs (4 atoms): from 5 s (100 k-points, bands at 18 k-points) to 7 s (196 k-points, bands at 4 k-points) on 4 vCPUs, summing to 24 s.", "Our DFT code, HSE06 single point with band energies (4 atoms, 100 k-points, bands at 4 k-points): 24 s on 16 vCPUs (Intel Xeon).", "Our DFT code, r²SCAN DFPT Γ-point phonons, permittivity and Born charges with their ground state (4 atoms, 196 k-points, further k-points of its own for the field's response): 47 s on 4 vCPUs (Intel Xeon).", "pydefect, finite-size charge corrections, 8 runs: 2 to 3 s each on 4 vCPUs, summing to 17 s.", "Its runs, timed or not, include those on the perfect crystal, and the semilocal search for the defect's structures."]}}